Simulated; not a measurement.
{"formula": "Rb2TiF6", "space_group": "P6_3mc", "property": "spontaneous polarisation and its reversal", "method": {"name": "r²SCAN, by the Berry phase along a path from a relaxed non-polar structure, at 0 K", "program": "The DFT code, with our own scripts for that structure, the path, the branch and the barrier", "known_error": "No measurement tests this route's polarisation, but those of 22 ferroelectric phases were typically 28% from the measured ones in our tests."}, "notes": ["The polarisation by this route is the change from the reference, a non-polar structure halfway to the reversed crystal, on the one branch that the Berry phase follows over 6 points of a path from there to the crystal, which are interpolated and not relaxed. It is the charge that this route carries, and one that moves other atoms, or turns whole molecules, can give another size or the opposite sign.", "The reference was relaxed with its symmetry held, and is given with its own axes, origin and order of sites.", "The shifts of the crystal's sites run from the reference to the crystal, and are measured from the mean of the F atoms.", "The reference is the top of the path. Another route could be easier.", "The ideal field comes from the path's steepest slope of the energy against the polarisation, with the whole crystal turning over at once. Real crystals switch at far lower fields, by moving the walls between domains, if they don't break down first.", "Of three far references that were found, DFT was given only the one that a learned potential, PET-OMat, chose after relaxing each itself. No value here is the potential's.", "References were sought only in the crystal's primitive cell. An antipolar order that needs a larger cell wasn't tried, and could lie far lower, even below the crystal.", "The remaining notes are on the crystal's structure and ground state.", "The gap of a halide in r²SCAN is typically 25 to 35% too narrow, by our tests."], "caution": "Some of these results are doubtful; see the notes after them.", "values": {"spontaneous_polarisation_μC_per_cm2": null, "switching_barrier_upper_bound_meV_per_atom": 462, "polar_well_depth_upper_bound_meV_per_atom": 39.1, "ideal_switching_field_upper_bound_MV_per_cm": 144, "polarisation_by_this_route_μC_per_cm2": 53.9, "its_components_along_the_axes_μC_per_cm2": {"c": 54.0}, "quanta_between_branches_μC_per_cm2": {"c": 51.4}, "shifts_along_the_polarisation_Å": {"Rb1": 0.29, "Rb2": 0.05, "Ti": 1.15, "F1": 0.14, "F2": -0.14}, "reference_band_gap_eV": 2.32, "reference_energy_above_the_crystal_meV_per_atom": 462, "reference_structure": {"space_group": "P6_3/mmc", "cell": {"a": 6.261, "c": 7.84}, "sites": [["Rb", "2a", 0, 0, 0], ["Rb", "2c", "1/3", "2/3", 0.25], ["Ti", "2d", "1/3", "2/3", 0.75], ["F", "6g", 0.5, 0, 0], ["F", "6h", 0.8292, 0.6584, 0.25]]}}, "structure": {"cell": {"a": 5.999, "c": 9.617}, "sites": [["Rb", "2a", 0, 0, 0], ["Rb", "2b", "1/3", "2/3", 0.2256], ["Ti", "2b", "1/3", "2/3", 0.8399], ["F", "6c", 0.1818, 0.8182, 0.7347], ["F", "6c", 0.4787, 0.5213, 0.9556]], "relaxed_in": "r²SCAN", "starting_structure": "a calculated one from the Materials Cloud three-dimensional crystals database, as copied in the data set Massive Atomic Diversity"}, "ground_state": {"method": "r²SCAN", "program": "dft", "energy_above_hull_meV_per_atom": 8, "magnetic_order": "none"}, "notes_on_the_results": {"notes": ["The polarisation is given as this route's and not as the crystal's, since a path with a barrier of over 300 meV per atom doesn't show that a field could reverse the crystal.", "The path has a gap at every point that was calculated.", "The search went on to far references, which take a large shear, or a shift of over 1.2 Å for some atom or 0.56 Å as a root mean square. Their paths' values are printed only for comparison, since a real crystal may well not switch by so long a route.", "A far one, in space group P-31c, lies 39.1 meV per atom above the crystal, which is lower than any near one, and so sets the depth of the polar well. Its unrelaxed path's barrier is 39.1 meV per atom, and it carries 23.2 μC/cm².", "The remaining notes are on the crystal's structure and ground state.", "The crystal lies 8 meV per atom above another structure of this formula, one built by analogy with a form of Rb₂HfF₆, in space group P-3m1."]}, "run_times": {"this_property": ["r²SCAN relaxation, 3 runs (18 atoms, 48 k-points): from 11 s (2 steps) to 26 s (9 steps) on 4 vCPUs (AMD EPYC), summing to 53 s.", "r²SCAN relaxation (18 atoms, 48 k-points, 2 steps): 3 s on 16 vCPUs (AMD EPYC).", "r²SCAN single point, 2 runs (18 atoms): 11 s (180 k-points) and 15 s (150 k-points) on 4 vCPUs (AMD EPYC).", "r²SCAN single point with band energies, 2 runs (18 atoms, 48 k-points): 8 s (bands at 52 k-points) and 9 s (bands at 50 k-points) on 16 vCPUs (AMD EPYC).", "r²SCAN single point with band energies, 2 runs (18 atoms, 48 k-points, bands at 3 k-points): 8 to 11 s each on 4 vCPUs (AMD EPYC).", "r²SCAN single point with Berry-phase polarisation, 17 runs (18 atoms): from 37 s (75 k-points) to 59 s (180 k-points) on 4 vCPUs (AMD EPYC), summing to 14 min.", "The learned potential PET-OMat, screening of polarisation-switching paths (18 atoms, 3 paths): 19 s on 4 vCPUs (Intel Xeon).", "Together these used 69 vCPU-minutes."]}}